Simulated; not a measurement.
{"step": "Rh(acac)(CO)2* → Rh(acac)(CO)* + CO*", "covered_by": "Al*, 10 in the cell, or 5.6 a nm²", "abbreviations": {"acac": "acetylacetonate, C5H7O2"}, "face": "Rh(211)", "about": "Part of a network of reactions for the thermal atomic layer deposition of Rh on itself. The slab was cut from the crystal at rev-vdW-DF2's lattice (a = 3.811 Å), and is 8.4 Å thick, with its lowest 50% of atoms held. It has (111) terraces three atoms wide, between (100) steps. In rev-vdW-DF2's tests of this slab with Cl, CO and an adatom, a finer k-mesh than the energies' moved an energy of adsorption by up to 0.02 eV (1.3%), a wider cell (where the site was the same) by 0.006 eV (0.4%), and more held layers by 0.03 eV (1.7%), where the percentages are of those energies' mean size. The clean slab has no moment in rev-vdW-DF2, but r²SCAN+rVV10 has a magnetic state that is 2 meV an atom lower, which isn't used.", "method": "Plane-wave PAW DFT in our DFT code. rev-vdW-DF2 made the structures and vibrations, from starts that learned potentials proposed, and r²SCAN+rVV10, optB88-vdW and RPBE are single points on those structures. optB88-vdW is close kin to rev-vdW-DF2, so their agreement shows little. RPBE has no dispersion, so it binds large fragments too weakly, to the slab and to each other. A star marks what is adsorbed. Energies are electronic, with no zero-point energy unless they say so. PET-MAD ran with D3 dispersion. The slab is Rh120, with its lowest 60 atoms held, in a cell of 1.78 nm² by 27.5 Å, with a dipole correction. Its k-mesh is 2×2 shifted for structures and 2×2 shifted for energies, which are extrapolated from a Gaussian smearing of 0.2 eV. Each energy had a search for lower electronic states. rev-vdW-DF2's also tested for a magnet, and the other methods have spin only where it found one. In a bond or a structure the slab's atoms are marked (s) and the layer's (l), and z is from the slab's highest atom under the layer alone. Atoms count as bonded within 1.22 times the sum of their covalent radii plus 0.1 Å, and hollows of different stacking aren't told apart. Wavenumbers are with the slab held still, so by the reduced mass the stretch of a bond to one of its atoms is too low, by up to about half where that atom is much the lighter. The layer is held still too, so the stretch of a heavy atom's bond to one of its light atoms can be several times too low. The layer serves as the surface. Its atoms stay near their places in the lowest arrangement found in which all touch the slab, and none of the slab's moves by over about 1.8 Å. Each energy is taken against that layer alone. Whatever the equation names is added to the whole layer. Whether such a layer would form, or last at a process's temperature, isn't tested here. Each reactant and product is at its lowest found, in a cell of its own with the whole layer.", "the_layer_alone_in_rev-vdW-DF2": {"copies_by_their_bonds": {"Al to 5 Rh": 10}, "contacts_of_bonding_length_between_copies": {"Al–Al": 10}}, "search": "The learned potential PET-MAD began 18 scans and 40 guesses with the bonds half made, and refined the lowest. DFT tried 2 of its lowest paths, and a lower one may exist. Moves between sites are taken to be faster than the step.", "known_errors": ["Against 15 barriers of small molecules on Ru, Rh, Ir and NiAl, derived from measurements (three are those of functionals that match molecular beams, one of them RPBE), the mean absolute error was 0.41 eV (46% of the mean size) in rev-vdW-DF2, 0.50 (55%) in r²SCAN+rVV10, 0.35 (39%) in optB88-vdW and 0.16 (18%) in RPBE. On average rev-vdW-DF2 put the 7 from the gas 0.56 eV (77%) too low, the 5 splittings on the surface 0.29 eV (31%) too low and the 3 recombinations 0.28 eV (22%) too high. In rev-vdW-DF2, 29 differences between them of over 0.2 eV (0.87 on average) were 58% off, and 86% had the right sign. So rev-vdW-DF2 missed our pass mark (0.2 eV and 25%, with differences under 50% off and 85% right in sign). RPBE met it. Trends between faces are barely tested. No measured case had a halogen, a precursor or a large ligand, or was on Mo or a silicide.", "In all 26 whole reactions that were checked against tabulated enthalpies (of metal halides, carbonyls and RuO₄), all four methods put the way from the gaseous precursor to the film too far uphill, by a mean 1.6 to 1.9 eV a molecule (47% to 57% of the mean size). Their spread doesn't show this error, and how it's shared among the steps is unknown.", "That check is of clean faces. Among spectators only two values were checked, water's binding among O on Ru and CO's barrier to burning among O on Rh (with 0.44 of a layer, against the measured 0.5), and the mean absolute error was 0.18 eV (20% of the mean size) in rev-vdW-DF2, 0.33 (37%) in r²SCAN+rVV10, 0.18 (21%) in optB88-vdW and 0.27 (30%) in RPBE. These are too few for a pass.", "A lower arrangement may exist. A fragment that is no step's reactant has seldom had such a start.", "Of 161 random states and tops on covered faces, a search twice as long from another seed found one lower by over 0.1 eV for 29 (18%), by 1.12 eV at most, and only a higher one for 25. It found one for 1 of the 2 that had none.", "In 14 random cases with no spin in the narrower cells, VASP's r²SCAN+rVV10 gave the saddles' heights over their two ends within 0.008 eV of this program's on average (1.0% of their mean size), and 0.04 eV at worst."], "outcome": "The top is a saddle that was converged on DFT's forces, with a negative curvature along its mode. DFT relaxations from its two sides gave the structures before and after it. Those could stop at 0.05 eV/Å, so either may be a shelf and no true minimum.", "top_above_the_reactants_eV": {"covered": {"rev-vdW-DF2": 0.21, "r²SCAN+rVV10": 0.17, "optB88-vdW": 0.25, "RPBE": 0.4, "range": "0.23 eV, 89% of their mean size (0.08 eV without RPBE)"}}, "top_above_the_free_molecule_eV": {"covered": {"rev-vdW-DF2": -5.31, "r²SCAN+rVV10": -5.97, "optB88-vdW": -5.29, "RPBE": -2.57, "range": "3.40 eV, 71% of their mean size (0.68 eV without RPBE)", "signs": "agree"}, "clean": {"rev-vdW-DF2": -4.0, "r²SCAN+rVV10": -4.64, "optB88-vdW": -3.97, "RPBE": -1.61}}, "rise_of_the_top_from_the_clean_face_eV": {"rev-vdW-DF2": -1.31, "r²SCAN+rVV10": -1.33, "optB88-vdW": -1.33, "RPBE": -0.96, "range": "0.37 eV, 30% of their mean size (0.02 eV without RPBE)", "signs": "agree"}, "rates": {"about": "By transition-state theory, at kT/h over the highest in free energy of the top and the two sides, with no tunnelling, diffusion or count of equivalent paths. Where two fragments meet, a constant is per site, and is to be multiplied by both coverages. The adsorbate's atoms vibrate harmonically on a rigid slab, with imaginary modes and those under 50 cm⁻¹ raised to that, which understates the entropy of what is loosely bound. They leave out the layer's own vibrations and the entropy of its arrangements. The products apart have no energy here, so no rise to them is counted.", "°C": [200, 300, 400], "forward": {"rev-vdW-DF2_zero_point_change_to_the_top_eV": -0.04, "rev-vdW-DF2_prefactor_over_the_top_at_300_°C_per_s": "3.3e+12", "log10_rate_constant_per_s": {"rev-vdW-DF2": [10.7, 11.0, 11.3], "r²SCAN+rVV10": [11.1, 11.4, 11.6], "optB88-vdW": [10.2, 10.7, 11.0], "RPBE": [8.7, 9.4, 9.9], "range": [2.4, 2.0, 1.7], "range_without_RPBE": [0.9, 0.7, 0.6]}}, "from_the_gas": {"about": "Of an ideal gas that is trapped at every collision, and then either leaves or takes this step, on 15 sites a nm².", "collisions_per_site_and_s_at_10_Pa": [5000.0, 4600.0, 4200.0], "log10_chance_per_collision": {"rev-vdW-DF2": [0.0, 0.0, 0.0], "r²SCAN+rVV10": [0.0, 0.0, 0.0], "optB88-vdW": [0.0, 0.0, 0.0], "RPBE": [0.0, 0.0, 0.0], "range": [0.0, 0.0, 0.0], "range_without_RPBE": [0.0, 0.0, 0.0]}}}, "in_rev-vdW-DF2": {"apart": {"Rh(acac)(CO)2*": "Rh to 3 Rh; O to 2 Al (×2); C to 1 Rh (×2)"}, "along_the_path": {"before": {"eV_against_the_top_on_the_structures_mesh": 0.0, "parting_Rh1–C16_Å": 2.16, "bonded": "Rh to 3 Rh; O to 2 Al (×2); C to 3 Rh; C to 1 Rh"}, "top": {"eV_against_the_top_on_the_structures_mesh": 0.0, "parting_Rh1–C16_Å": 2.36, "bonded": "Rh to 3 Rh; O to 2 Al (×2); C to 3 Rh; C to 1 Rh"}, "after": {"eV_against_the_top_on_the_structures_mesh": -0.07, "parting_Rh1–C16_Å": 2.96, "bonded": "Rh to 3 Rh; O to 2 Al (×2); C to 3 Rh; C to 1 Rh"}}, "at_the_top": {"bonds_to_the_slab_Å": {"Rh1–Rh(s)": [2.66, 2.7, 2.76], "O7–Al(l)": [1.91, 1.92], "O15–Al(l)": [1.88, 1.91], "C16–Rh(s)": [2.04, 2.08, 2.39], "C18–Rh(s)": [1.96]}, "own_bonds_Å": {"Rh1–C6": 2.28, "C2–C6": 1.5, "C6–O7": 1.4, "Rh1–C8": 2.15, "C6–C8": 1.42, "Rh1–C10": 2.27, "C8–C10": 1.42, "C10–C11": 1.5, "C10–O15": 1.39, "Rh1–C16": 2.36, "C16–O17": 1.22, "Rh1–C18": 2.02, "C18–O19": 1.19}, "bader_charge_e": -2.29, "bader_charges_e": {"Rh1": 0.26, "C2": 0.04, "C6": 0.42, "O7": -1.42, "C8": -0.06, "C10": 0.44, "C11": 0.02, "O15": -1.43, "C16": 0.6, "O17": -1.09, "C18": 0.79, "O19": -1.13}, "work_function_eV": {"the_layer_alone": 4.77, "with_it": 4.41}, "wavenumbers_cm-1": "62i 67 91 115 118 135 151 166 177 198 206 209 225 243 261 268 281 327 334 378 393 397 410 426 448 472 473 533 571 653 817 828 849 964 1004 1011 1017 1077 1189 1233 1319 1359 1365 1414 1420 1423 1436 1498 1560 1764 2915 2933 2965 3006 3046 3055 3071", "structure_Å": "Rh1 0.00 0.00 1.82; C2 -1.97 1.87 3.86; H3 -2.89 1.77 4.47; H4 -1.11 2.00 4.52; H5 -2.06 2.78 3.25; C6 -1.83 0.65 3.01; O7 -2.83 0.54 2.04; C8 -1.21 -0.52 3.52; H9 -0.64 -0.43 4.44; C10 -1.10 -1.74 2.79; C11 -0.35 -2.92 3.33; H12 -1.08 -3.61 3.80; H13 0.40 -2.62 4.07; H14 0.15 -3.46 2.51; O15 -2.13 -2.11 1.93; C16 0.01 2.29 1.27; O17 0.04 3.08 2.19; C18 1.73 -0.97 2.21; O19 2.25 -1.13 3.27; Rh(s) -0.50 -0.36 -0.77; Rh(s) 1.45 1.47 0.08; Rh(s) 1.97 -1.18 0.28; Al(l) -2.91 -0.85 0.73; Al(l) -3.36 1.79 0.68; Al(l) -2.27 -3.44 0.60; Rh(s) -1.09 2.30 -0.50; Rh(s) 0.91 4.14 0.04"}}, "notes": ["The two faces' tops are bound in unlike ways, so their difference includes a change of path."], "doubts": ["Some of these results are doubtful; see the notes after them."], "notes_on_the_results": {"doubts": ["On PET-MAD 21 of 112 starts of Rh(acac)(CO)2* broke up, so it may split as it lands. Its state is only the lowest that stayed whole."]}, "run_times": ["a search for a fragment's layers with the learned potential PET-MAD (160 atoms): 5,094 s on 16 vCPUs (Intel Xeon).", "anneals by molecular dynamics, and relaxations with a learned potential, and not DFT (130 atoms): 38 s on one shared H100.", "relaxations with a learned potential, and not DFT (130 atoms): 1 s on one shared H100.", "rev-vdW-DF2 relaxation of a slab in our DFT code, 3 runs (130 atoms): 169 to 191 s each on 16 vCPUs (AMD EPYC, Intel Xeon).", "rev-vdW-DF2 single point on a slab in our DFT code, with a search for lower electronic states, 4 runs (130 to 149 atoms): 129 to 1,465 s each on 16 vCPUs (Intel Xeon).", "a search for a fragment's poses with the learned potential PET-MAD (149 atoms): 3,879 s on 16 vCPUs (AMD EPYC).", "a search for a step's saddles with the learned potential PET-MAD (149 atoms): 2,018 s on 16 vCPUs (Intel Xeon).", "rev-vdW-DF2 search for a saddle and its ends in our DFT code, with the learned potential PET-MAD choosing the steps (149 atoms): 2,460 s on 16 vCPUs (AMD EPYC).", "r²SCAN+rVV10 single point on a slab in our DFT code, with a search for lower electronic states, 2 runs (130 to 149 atoms): 261 to 836 s each on 16 vCPUs (AMD EPYC, Intel Xeon).", "optB88-vdW single point on a slab in our DFT code, with a search for lower electronic states, 2 runs (130 to 149 atoms): 162 to 231 s each on 16 vCPUs (AMD EPYC, Intel Xeon).", "RPBE single point on a slab in our DFT code, with a search for lower electronic states, 2 runs (130 to 149 atoms): 238 to 273 s each on 16 vCPUs (Intel Xeon).", "rev-vdW-DF2 force constants of an adsorbate by finite differences in our DFT code, 4 runs (149 atoms): 2,032 to 5,810 s each on 16 vCPUs (AMD EPYC, Intel Xeon)."]}